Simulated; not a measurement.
{"formula": "ScTaCoRu", "space_group": "F-43m", "property": "optical response and colour of a metal", "method": {"name": "r²SCAN", "program": "dft", "known_error": "In our tests on 21 metals, its reflectance near 633 nm missed the measured one by 4 percentage points in the median, but by 19 to 28 in copper, TiN and AuAl₂, and in an earlier test by 38 in VN."}, "notes": ["The spectrum is that of independent particles, without local fields or spin–orbit coupling. The free electrons' damping isn't calculated, but taken as 0.1 eV. The transitions between bands are smeared by 0.1 eV, and their lifetimes, which would smooth peaks and dips, are left out.", "A reflectance is a flat surface's at normal incidence, and the colour is that of its mirror reflection in daylight. They and ε are means over polarisations. The film is free-standing and has that mean ε, and the sunlight is AM1.5G. The sphere is far smaller than the wavelength, and a value for a range is a mean over photon energy.", "These are the figures of the magnetic order that is given, and can change much with that order. The plasma energy and colour can be far off if the moments are false.", "The lowest plasmon is taken as the first energy at which ε₁ rises through zero with an ε₂ under 2, or under 5 if that zero is sharp. The strongest peak of energy loss can lie far higher. Over 8 eV ε₁ often grazes zero, so the plasmon can be many eV wide, and another zero could have counted. Its energy hasn't been tested against measurement.", "The remaining notes are on the crystal's structure and ground state.", "r²SCAN puts the magnetic metals Cr, Fe and Co too low in energy beside many of their compounds, so one that has been made can seem unstable, most of all where that element is among its competing phases.", "r²SCAN can give a metal moments that are too large, or that the real one lacks, and can choose the wrong order."], "values": {"unscreened_plasma_energy_of_free_electrons_eV": 3.38, "lowest_plasmon_eV": 16.0, "interband_onset_eV": null, "reflectance_percent": {"450 nm": 52, "550 nm": 51, "633 nm": 50, "650 nm": 50}, "permittivity_at_633_nm": {"ε1": 11, "ε2": 21}, "interband_ε2": {"0.5 eV": 67, "0.75 eV": 32, "1 eV": 24, "1.25 eV": 21, "1.5 eV": 18, "2 eV": 21, "3 eV": 22, "5 eV": 16}, "colour_CIELAB": {"L*": 77, "a*": -1, "b*": -2, "C*": 2}, "sunlight_absorbed_by_an_opaque_piece_percent": 47, "daylight_through_a_10_nm_film_percent": 19, "absorption_of_a_small_sphere_in_water_um2_per_um3": {"400 to 700 nm": 9.0, "700 to 1350 nm": 5.1}, "mean_interband_ε2_from_800_to_2500_nm": 29}, "structure": {"cell": {"a": 6.275}, "sites": [["Sc", "4a", 0, 0, 0], ["Ta", "4b", 0.5, 0.5, 0.5], ["Co", "4c", 0.25, 0.25, 0.25], ["Ru", "4d", 0.75, 0.75, 0.75]], "relaxed_in": "r²SCAN", "starting_structure": "a calculated one from the Alexandria database"}, "ground_state": {"method": "r²SCAN", "program": "dft", "energy_above_hull_meV_per_atom": 55, "magnetic_order": "ferromagnetic"}, "notes_on_the_results": {"notes": ["The mean ε₁ first rises through zero at 0.96 eV, but with an ε₂ of 26 that is too damped to count as a plasmon. The lowest zero that is sharp, or has little loss, is the plasmon at 16.00 eV.", "Up to 8 eV, the mean ε₂ of the transitions between bands has a local peak of 25 at 2.4 eV. It is already over 1 at 0.3 eV, the lowest energy that is looked at, so no onset is given. A clear window, in which it stays under 1 just above the plasmon, is looked for only where the plasmon lies under 5 eV.", "The absorption of a small sphere of it in water has no strong, clear peak between 0.5 and 5 eV, but rises to 33 μm² per μm³ by 5 eV. The sphere's plasmon needs ε₁ near −3.5 and a small ε₂."]}, "run_times": {"this_property": ["r²SCAN single point with independent-particle optics (4 atoms, 3,456 k-points, 70 bands, k·p interpolation between the k-points, spin-polarised): 1.8 min on 4 vCPUs (Intel Xeon)."]}}